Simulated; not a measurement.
{"formula": "La2PtO4", "space_group": "Cmce", "property": "dielectric response", "method": {"name": "r²SCAN perturbation theory, at 0 K", "program": "dft", "known_error": "In our tests against measurements, in r²SCAN, electronic permittivities over 5, in transition metals' compounds, were typically 16% too high (12 crystals), and static ones under 20 in those compounds were 13% off (10, mostly measured at room temperature)."}, "notes": ["In our tests on crystals that have gaps under 1.5 eV and no Pb or Bi, the electronic permittivity was up to 40% off.", "The indices and the reflectance, at normal incidence, hold well below the gap and above the vibrations, and the polarisability is by Clausius and Mossotti's relation. A single permittivity is a mean over directions, and the single index and the reflectance follow from the mean electronic permittivity. The principal indices are listed lowest first, and the birefringence is their spread.", "Tensors have x along a and y in the plane of a and b, and a Born tensor is that of the atom at its site's listed position, with a row for each direction of the field. An element's sites are numbered in the structure's order.", "The listed frequencies are harmonic, at Γ and transverse, with each degenerate set given once. Stability away from Γ wasn't calculated.", "The values leave out spin–orbit coupling.", "The remaining notes are on the crystal's structure and ground state.", "With spin–orbit coupling a gap in r²SCAN is usually too narrow, so it needn't be nearer the real one than the gap without."], "caution": "Some of these results are doubtful; see the notes after them.", "values": {"static_permittivity": 17.6, "electronic_permittivity": 6.71, "ionic_permittivity": 10.9, "refractive_index": 2.59, "principal_refractive_indices": [2.169, 2.777, 2.778], "birefringence": 0.609, "reflectance_below_the_gap": 0.196, "electronic_polarisability_Å3_per_formula_unit": 16.7, "static_permittivity_tensor": [[13.5, 0, 0], [0, 19.4, 0], [0, 0, 19.9]], "electronic_permittivity_tensor": [[4.7, 0, 0], [0, 7.71, 0], [0, 0, 7.72]], "born_charges_e": [{"site": "La", "mean": 4.29, "tensor": [[4.45, 0, 0], [0, 4.2, -0.13], [0, -0.08, 4.21]]}, {"site": "Pt", "mean": 1.23, "tensor": [[-0.84, 0, 0], [0, 2.26, -1.1], [0, 1.11, 2.27]]}, {"site": "O1", "mean": -2.79, "tensor": [[-2.6, 0, 0.12], [0, -2.87, 0], [0.13, 0, -2.88]]}, {"site": "O2", "mean": -2.12, "tensor": [[-1.42, 0, 0], [0, -2.46, 1.37], [0, 1.36, -2.46]]}], "infrared_active_frequencies_cm-1": [73, 74, 76, 111, 157, 180, 216, 232, 280, 292, 317, 319, 394, 394, 459, 505, 505], "permittivity_that_each_adds": [1.44, 0.39, 1.28, 0.0, 0.07, 0.11, 0.07, 2.04, 0.12, 0.06, 1.9, 1.81, 0.0, 0.0, 0.46, 0.59, 0.59], "other_optical_frequencies_cm-1": [110, 118, 120, 125, 128, 153, 200, 211, 213, 222, 240, 285, 287, 294, 319, 397, 448, 449, 545, 552, 596, 606], "highest_polar_longitudinal_frequency_cm-1": 585}, "structure": {"cell": {"a": 13.118, "b": 5.709, "c": 5.706}, "sites": [["La", "8d", 0.3454, 0, 0], ["Pt", "4a", 0, 0, 0], ["O", "8e", 0.25, 0.2427, 0.25], ["O", "8f", 0, 0.1941, 0.6941]], "relaxed_in": "r²SCAN", "starting_structure": "a calculated one from the Alexandria database"}, "ground_state": {"method": "r²SCAN", "program": "dft", "energy_above_hull_meV_per_atom": 36, "magnetic_order": "none"}, "notes_on_the_results": {"notes": ["The k-mesh may be coarse for the vibrations. It wasn't refined further, since a small error in their forces would change the static permittivity by under 4%.", "The least direct gap is only 0.86 eV in r²SCAN, whose gaps are usually too narrow, so the electronic permittivity and the figures that grow with it may be too large. In our tests r²SCAN's ε∞ was 7% above measurement in GaAs, but 29% in Cu₂O, whose band edge has d states.", "Of the 10.9 that the ions add to the mean permittivity, 2.04 comes from the vibration at 232 cm⁻¹ (kinetic energy 87% O and 13% La), 1.90 from that at 317 cm⁻¹ (89% O and 10% La) and 1.81 from that at 319 cm⁻¹ (90% O). The lowest vibration that adds 0.1 or more is at 73 cm⁻¹ (47% Pt, 42% La and 11% O), and adds 1.44. The polar vibrations' mean frequency, weighted by what each adds and taken over inverse squares, is 129 cm⁻¹.", "The lowest optical vibration's kinetic energy is 47% Pt, 42% La and 11% O, and the highest one's 100% O.", "The structure's symmetry forbids piezoelectricity.", "The remaining notes are on the crystal's structure and ground state.", "Learned potentials relaxed some other structures of this formula and put them higher, and DFT didn't calculate them, so one may still be lower.", "In our tests on compounds of Rh, Ir, Pd, Pt or Au with oxygen or a halogen, so narrow a gap in r²SCAN was typically 45 to 65% narrower than HSE06's, which may itself be too wide."]}, "run_times": {"this_property": ["r²SCAN DFPT Γ-point phonons, permittivity and Born charges with their ground state (14 atoms, 120 k-points, 8×8×8 k-mesh for the density and further k-points of its own for the field's response): 3.8 min on 4 vCPUs (AMD EPYC 9R45)."]}}